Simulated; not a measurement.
{"material": "amorphous As₂₈Se₇₂", "nominal_atomic_percent": {"As": 28.0, "Se": 72.0}, "how_its_cells_were_made": "A learned potential (a NEP) cooled 6 melts of about 100 atoms (starting temperature 1200 K) at 0.7 K/ps, under 0.3 GPa, and another, PET-MAD, annealed them. VASP, in r²SCAN+rVV10 without spin, then relaxed each glass's atoms and volume at 0 K. The melts were cooled under a load, which was chosen to bring six trial glasses near their measured densities. So fast a quench leaves more disorder than a real glass has, and the composition may really crystallise or unmix.", "cell": "Number 3 of 6. One cell's values scatter about the glass's.", "atoms_in_the_cell": {"As": 28, "Se": 72}, "structure": {"method": "A learned potential's quench, last relaxed in r²SCAN+rVV10 by our DFT code.", "cubic_cell_side_angstrom": 14.542, "positions_angstrom": {"As": [[9.86, 12.44, 5.53], [9.26, 10.25, 12.94], [3.92, 1.99, 1.47], [4.76, 5.4, 4.88], [0.18, 13.4, 4.75], [12.52, 0.17, 6.79], [3.39, 10.44, 2.87], [0.34, 1.95, 1.46], [11.09, 10.37, 10.02], [0.42, 10.64, 10.46], [6.36, 11.16, 5.28], [13.29, 7.0, 6.72], [8.69, 9.71, 2.83], [1.49, 8.28, 4.77], [8.63, 7.41, 0.14], [10.76, 2.4, 14.28], [8.07, 4.98, 12.05], [2.66, 9.45, 13.27], [4.04, 14.03, 6.22], [1.79, 13.36, 2.18], [9.78, 3.75, 9.16], [4.56, 3.01, 9.4], [1.94, 7.73, 0.42], [6.18, 14.08, 11.4], [10.53, 0.76, 2.53], [13.27, 7.17, 2.38], [11.17, 13.27, 11.77], [14.33, 14.42, 10.27]], "Se": [[12.99, 4.07, 7.24], [14.09, 9.16, 5.89], [1.42, 0.15, 0.22], [1.47, 12.72, 9.88], [0.61, 10.67, 12.87], [6.56, 4.3, 8.81], [1.03, 5.9, 4.93], [11.97, 7.67, 13.45], [10.81, 9.93, 7.56], [2.7, 4.18, 8.42], [0.62, 3.28, 10.95], [4.81, 0.66, 13.04], [11.98, 2.74, 8.94], [14.19, 12.35, 2.64], [11.75, 0.31, 0.49], [13.78, 3.52, 12.86], [0.9, 3.78, 14.51], [10.16, 0.18, 6.22], [1.61, 1.17, 11.16], [8.74, 12.22, 14.2], [5.63, 11.87, 12.17], [8.28, 7.35, 2.52], [2.97, 11.7, 0.87], [11.09, 9.91, 3.23], [4.2, 4.05, 11.52], [11.56, 10.85, 12.93], [0.35, 5.42, 2.7], [6.39, 11.99, 14.39], [8.27, 0.5, 1.69], [7.15, 4.94, 5.2], [7.55, 7.35, 11.73], [3.85, 8.32, 1.79], [2.1, 0.71, 7.1], [11.15, 7.65, 8.03], [2.61, 7.91, 11.38], [4.9, 5.46, 2.46], [5.85, 14.46, 7.75], [5.66, 11.22, 2.99], [7.01, 3.21, 6.76], [4.91, 7.78, 5.38], [10.76, 5.94, 4.83], [11.71, 3.81, 5.27], [0.03, 7.36, 8.72], [8.97, 1.86, 10.43], [2.13, 2.51, 3.0], [13.51, 0.95, 4.7], [12.16, 5.99, 0.54], [6.44, 7.84, 13.72], [8.49, 1.52, 14.11], [10.22, 5.31, 10.99], [8.51, 5.0, 14.41], [2.5, 2.91, 6.43], [13.69, 5.94, 10.42], [10.72, 3.12, 2.11], [5.77, 3.28, 2.35], [13.95, 7.54, 12.19], [13.21, 12.43, 6.35], [11.08, 1.33, 11.41], [7.66, 13.16, 4.87], [4.85, 0.06, 2.61], [5.74, 2.8, 12.79], [8.1, 9.51, 5.16], [11.76, 12.63, 9.48], [13.42, 13.86, 12.44], [2.62, 9.72, 9.92], [4.59, 13.71, 9.62], [9.46, 6.5, 6.67], [8.8, 10.84, 10.58], [0.1, 8.91, 1.39], [5.03, 1.09, 4.74], [10.84, 12.25, 3.29], [2.98, 8.16, 6.66]]}}, "density": {"method": "The volume that VASP's r²SCAN+rVV10 gave after the learned potential's quench.", "known_error": "It was about 4% under the measured density in 32 chalcogenide glasses and films.", "g_per_cm3": 4.2}, "thermal_conductivity": {"method": "Calculated by the harmonic theory of Allen and Feldman, in r²SCAN+rVV10 without spin, by our plane-wave PAW DFT code. That relaxed the cell's atoms again at its volume, to 0.003 eV/Å, and found its force constants by perturbation theory, at 300 eV and Γ. They were interpolated to 4×4×4 wavevectors, with the long-ranged forces of the Born charges. A mode's diffusivity sums its couplings to the others by the heat flux, and we gave that sum's delta function a Gaussian's standard deviation of 0.36 meV, which is four spacings of the lower half of the modes. The modes have Bose–Einstein statistics, and the structure is frozen at every temperature. Anharmonicity, the long free paths of sound waves, any electrons' heat and a film's interfaces are left out.", "known_error": "It usually reads low, and it failed its check on changes. For about 35 chalcogenide glasses and films at room temperature, it gave a median of about 0.75 of the measured value, and 0.6 to 1.15 for eight in ten. Most bulk selenides read about 0.7, as did Ge₂Sb₂Te₅, the best-measured film, while one laboratory's films and two Te-rich glasses mostly read high. It followed the changes among bulk Ge–Ga–Se glasses, but among like tellurides it did worse than assuming none. Other temperatures are unchecked, and many such glasses soften or crystallise below 600 K.", "cautions": ["Some of these results are doubtful; see the notes after them."], "at_300_k_w_per_m_k": 0.137, "along_x_y_and_z_at_300_k_w_per_m_k": [0.119, 0.151, 0.142], "by_temperature_w_per_m_k": {"100 K": 0.124, "150 K": 0.132, "200 K": 0.135, "250 K": 0.136, "300 K": 0.137, "400 K": 0.138, "500 K": 0.139, "600 K": 0.139}, "notes_on_the_results": {"cautions": ["In this cell, some interpolated modes away from Γ are imaginary, and are left out."]}}, "dielectric_response": {"method": "Perturbation theory in r²SCAN+rVV10 by our DFT code, on one shifted k-point, with the ions' part from the harmonic modes at Γ. One soft mode can dominate that part in a cell.", "known_error": "These weren't checked against measurements, and defect levels in a quenched cell's gap can inflate them. In 99 chalcogenide cells the electronic constant was a median 6% above that of a method in VASP, and the static one 9%. In this cell, the program warned that the k-points may be too few for this response.", "electronic_dielectric_constant": 7.52, "static_dielectric_constant": 11.9, "mean_born_charges_e": {"As": 1.59, "Se": -0.62}}, "run_times": ["r²SCAN+rVV10 relaxation, perturbation theory with a field and Allen–Feldman sums in our DFT code (100 atoms): 1,213 s on 16 vCPUs (AMD EPYC)."]}